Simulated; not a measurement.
{"formula": "CoRhIr", "space_group": "P3m1", "property": "magnetic ground state among collinear orders", "method": {"name": "r²SCAN", "program": "dft", "known_error": "On metals of V to Ni other than oxides and halides in our tests, it told rightly whether a magnet has a net moment or is an antiferromagnet in 82 of 96, made strong magnets' net moments 14% too large on average, and gave moments to 13 of 22 that have no magnetic order. Its competing phases and elements may have used any of our builds. Put on one zero, their energies agreed within 0.13 meV per atom in nine of ten, but about one magnetic run in fifty ended in another state."}, "notes": ["The moments are spins alone, and a site's is that within a sphere whose radius is about 0.4 of its atom's shortest bond.", "The values with spin–orbit coupling rest on a further run, with no atom moved and the spins started along c. All the others leave it out.", "r²SCAN puts the magnetic metals Cr, Fe and Co too low in energy beside many of their compounds, so one that has been made can seem unstable, most of all where that element is among its competing phases.", "Plain r²SCAN's moments in the antiferromagnetic metals that we tested were about right where the measured ones are large, but 1 to 2 μB too high where those are about 2 μB or less. Plain r²SCAN also gives moments, small or large, to many metals that have no magnetic order."], "caution": "Some of these results are doubtful; see the notes after them.", "values": {"magnetic_order": "antiferromagnetic", "kind_of_order_is_decided_in_this_method": true, "net_moment_μB_per_formula_unit": 0.0, "site_moments_μB": {"Co": [2.1, -2.1], "Rh": [0.4, -0.4], "Ir": [0.27, -0.27]}, "with_spin_orbit": {"sizes_of_spin_moments_μB": {"Co": 2.09, "Rh": 0.46, "Ir": 0.23}}, "without_it_on_the_same_k_points": {"sizes_of_spin_moments_μB": {"Co": 2.1, "Rh": 0.47, "Ir": 0.26}}, "list_of_orders": [{"order": "the ground state's order (spins opposed in none of the Co–Co pairs at 2.66 Å, none at 4.61 Å and all at 6.42 Å)", "energy_meV_per_magnetic_atom": -49}, {"order": "parallel spins", "energy_meV_per_magnetic_atom": 0}, {"order": "spins opposed in 1/3 of the Co–Co pairs at 2.66 Å, 2/3 at 4.61 Å and none at 6.42 Å", "energy_meV_per_magnetic_atom": 60}, {"order": "spins opposed in 2/3 of the Co–Co pairs at 2.66 Å, 2/3 at 4.61 Å and none at 6.42 Å", "energy_meV_per_magnetic_atom": 135}]}, "structure": {"cell": {"a": 2.666, "c": 6.405}, "sites": [["Co", "1a", 0, 0, 0], ["Rh", "1b", "1/3", "2/3", 0.3226], ["Ir", "1c", "2/3", "1/3", 0.6775]], "relaxed_in": "r²SCAN", "starting_structure": "a calculated one from the Alexandria database"}, "ground_state": {"method": "r²SCAN", "program": "dft", "energy_above_hull_meV_per_atom": 58}, "notes_on_the_results": {"notes": ["By their coarse meshes of k-points, the list's energies can be several meV off.", "Spins are parallel out to 5.33 Å, and opposed in all of the Co–Co pairs at 6.40 Å and in all at 6.94 Å. The spins form alternating (001) layers, 6.4 Å apart.", "This is the lowest state found from eight collinear starts. The list's distances and energies, per Co, are from rougher runs with fewer k-points, on the structure relaxed from parallel spins. With the two compared states relaxed and with the full k-points, this state lies 48 meV per Co below parallel spins. The list leaves out further states, from +135 up."]}}